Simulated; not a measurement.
{"formula": "Hg3CdBr8", "space_group": "R-3m", "property": "relaxed structure and formation energy", "method": {"name": "r²SCAN+rVV10", "program": "dft", "known_error": "On layered crystals in our tests, it missed measured formation enthalpies by 0.08 eV per atom and volumes by 1.9% on average. Its competing phases and elements may have used any of our builds. Put on one zero, their energies agreed within 0.13 meV per atom in nine of ten, but about one magnetic run in fifty ended in another state."}, "notes": ["The values with spin–orbit coupling rest on a further run, with no atom moved. All the others leave it out.", "The hull is built from a list of measured and predicted phases of these elements, in the same method. Most of those were relaxed by a learned potential and then loosely by DFT, which in a few left the potential's cell as it was.", "A label such as Br1 counts that element's sites, in the structure's order.", "The formation energy is relative to solid Hg, hcp Cd and solid Br₂.", "Our list of phases has no other structure of this formula, so none was compared.", "The gap of a halide in r²SCAN+rVV10 is typically 25 to 35% too narrow, by our tests.", "With spin–orbit coupling a gap in r²SCAN+rVV10 is usually too narrow, so it needn't be nearer the real one than the gap without."], "values": {"formation_energy_eV_per_atom": -0.653, "energy_above_hull_meV_per_atom": 16, "cohesive_energy_eV_per_atom": 1.94, "band_gap_eV": 2.05, "gap_is_direct": true, "least_direct_gap_eV": 2.05, "density_g_per_cm3": 6.39, "volume_Å3_per_atom": 29.31, "magnetic_order": "none", "formation_energy_with_spin_orbit_eV_per_atom": -0.645, "band_gap_with_spin_orbit_eV": 1.93, "least_direct_gap_with_spin_orbit_eV": 1.93, "dimensions_of_bonding": 2, "is_polar": false, "nearest_neighbours_Å": {"Cd–Br": 2.79, "Hg–Br": 2.81}, "neighbours": {"Hg": "6 Br (2 at 2.81 and 4 at 2.82 Å) [HgBr₆ octahedron]", "Cd": "6 Br at 2.79 Å [CdBr₆ octahedron]", "Br1": "3 Hg at 2.81 Å", "Br2": "1 Cd at 2.79 Å and 2 Hg at 2.82 Å"}, "lowest_mixture_of_other_formulas": [{"formula": "HgBr2", "space_group": "Cmc2_1", "share_of_atoms": 0.75, "formation_energy_eV_per_atom": -0.542, "structure_is_from": "the Materials Project"}, {"formula": "CdBr2", "space_group": "P6_3mc", "share_of_atoms": 0.25, "formation_energy_eV_per_atom": -1.048, "structure_is_from": "the Materials Project"}], "energy_above_that_mixture_meV_per_atom": 16}, "structure": {"cell": {"a": 8.046, "c": 18.819}, "sites": [["Hg", "9d", 0.5, 0, 0.5], ["Cd", "3b", 0, 0, 0.5], ["Br", "6c", 0, 0, 0.2512], ["Br", "18h", 0.1645, 0.8355, 0.5842]], "relaxed_in": "r²SCAN+rVV10", "before_relaxation": {"source": "a calculated one from the Alexandria database", "space_group": "C2/m", "cell": {"a": 14.509, "b": 8.11, "c": 8.247, "beta": 124.31}, "sites": [["Hg", "2a", 0, 0, 0], ["Hg", "4e", 0.25, 0.25, 0], ["Cd", "2b", 0, 0.5, 0], ["Br", "4i", 0.2495, 0, 0.2339], ["Br", "4i", 0.2607, 0, 0.7682], ["Br", "8j", 0.0026, 0.2503, 0.7664]]}}, "notes_on_the_results": {"notes": ["DFT reaches this structure both by itself and after a learned potential has taken the relaxation's first steps. No distortion of lower symmetry was looked for, except any that an order of spins or orbitals brings, so the crystal may be unstable against one.", "The crystal's relaxation began in space group C2/m with 12 atoms in the primitive cell, and ended within 0.03 Å of the higher symmetry of space group R-3m.", "Through its 6 Br, Hg shares edges with 4 Hg and 2 Cd. Through its 6 Br, Cd shares edges with 6 Hg.", "The strongest bonds, judged by their lengths, form layers, and the shortest contact between those is Br–Br at 3.85 Å.", "No moments survive from a start with parallel spins.", "The band gap is direct, at Γ."]}, "run_times": {"relaxation_and_ground_state": ["The learned potential PET-MAD, first guess at the structure, which DFT may not use (12 atoms): 10 s on 4 vCPUs (AMD EPYC).", "r²SCAN+rVV10 single point, 3 runs (12 atoms): from 10 s (24 k-points) to 21 s (3×3×3 k-mesh, spin-polarised) on 4 vCPUs (Intel Xeon), summing to 51 s.", "r²SCAN+rVV10 relaxation, 3 runs (12 atoms): from 6 s (24 k-points, 5 steps) to 13 s (120 k-points, 2 steps) on 16 vCPUs (Intel Xeon), summing to 30 s.", "r²SCAN+rVV10 relaxation (12 atoms, 16 k-points, 6 steps): 28 s on 4 vCPUs (Intel Xeon).", "r²SCAN+rVV10 single point with band energies (12 atoms, 3×3×3 k-mesh, bands at 76 k-points): 9 s on 16 vCPUs (Intel Xeon).", "r²SCAN+rVV10 single point with band energies (12 atoms, 3×3×3 k-mesh, bands at 20 k-points): 14 s on 4 vCPUs (Intel Xeon).", "r²SCAN+rVV10+SOC single point with band energies, 2 runs (12 atoms, 24 k-points): 13 s (bands at 12 k-points) and 14 s (with a search for the band edges over many further k-points) on 16 vCPUs (Intel Xeon).", "Together these used 24 vCPU-minutes."]}}